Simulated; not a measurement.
{"formula": "Y4PtSe3", "space_group": "I4/mmm", "property": "orbital make-up of the electronic states", "method": {"name": "r²SCAN, with Löwdin's projections of the states", "program": "our DFT code", "known_error": "In our tests on 61 crystals, our DFT code and VASP agreed within 0.05 eV on a centre and 1 point on a share nine times in ten, but another choice of orbitals often changes a share by 10 to 60% of itself, and typically moves a centre by 0.1 eV, or by 0.3 for an early metal's d and 0.7 for a metal's p."}, "notes": ["Our DFT code projects the states on free atoms' orbitals, made orthogonal by Löwdin's method, and our own script averages over energy, so counts and shares are approximate.", "A shell's centre is the mean energy of the middle 80% of its filled states, over all its element's atoms, and its marks are the means around their 10% and 90% points. Its count includes its share of the bonds, so a formally empty shell has one too.", "Energies are from the Fermi level, and states are counted down to −12 eV, or −17 for Y 4d and Se 4p. A shell may have gaps between its marks, so its centre is a mean and needn't be a level. Weight in a distant band can pull a mark far out, and the centre too.", "Densities of states are of both spins, and are converged to about 5%, except beside narrow peaks and in dips. Those at the Fermi level are averaged over about 0.1 eV, so beside a steep edge they take in its tail.", "The rest of the states lies in shells that aren't named, such as most elements' outer s, or in no orbital, as between the atoms. Most metals' empty p shells aren't projected on, so their neighbours' counts and shares take in part of that weight.", "The d shell of Y is wide enough to take in part of the neighbours' states, so its weight in the filled states and at the Fermi level can be too high.", "These states are calculated without spin–orbit coupling, which would split Pt 5d and Se 4p."], "caution": "The crystal's structure or ground state is in some doubt; see the notes after the results.", "structure": {"cell": {"a": 5.803, "c": 11.558}, "sites": [["Y", "4c", 0, 0.5, 0], ["Y", "4e", 0, 0, 0.2406], ["Pt", "2a", 0, 0, 0], ["Se", "2b", 0, 0, 0.5], ["Se", "4d", 0, 0.5, 0.25]], "relaxed_in": "r²SCAN", "starting_structure": "a calculated one, made by putting other elements into a structure from the Materials Project or the Crystallography Open Database and relaxing it with the learned potential PET-OMat"}, "values": {"filled_shells": {"Y 4d": {"electrons_per_atom": 2.1, "centre_eV": -3.12, "lower_mark_eV": null, "upper_mark_eV": -0.2}, "Pt 5d": {"electrons_per_atom": 9.0, "centre_eV": -3.4, "lower_mark_eV": -4.2, "upper_mark_eV": -3.0}, "Se 4p": {"electrons_per_atom": 4.6, "centre_eV": -4.71, "lower_mark_eV": -5.8, "upper_mark_eV": -3.5}}, "states_at_the_fermi_level_per_eV_per_atom": 0.65, "mean_states_per_eV_per_atom_in_ranges_from_the_fermi_level": {"−1.5 to 0 eV": 0.33, "−0.3 to 0 eV": 0.86, "0 to 0.3 eV": 0.65, "0 to 1.5 eV": 0.45}, "shares_at_the_fermi_level_percent": {"Y 4d": 75, "Se 4p": 5, "Pt 5d": 4, "the rest": 16}, "states_at_the_fermi_level_per_eV_per_atom_of_its_element": {"Y 4d": 0.98, "Pt 5d": 0.21, "Se 4p": 0.085}}, "ground_state": {"method": "r²SCAN", "program": "our DFT code", "energy_above_hull_meV_per_atom": 67, "magnetic_order": "ferromagnetic", "kind_of_order_is_decided_in_this_method": false}, "notes_on_the_results": {"notes": ["Part of Y 4d lies far down, among the s bands, which pull its lower mark down to −8.7 eV, so that isn't given as a value.", "Within 1.5 eV of the Fermi level the density of states, per eV and atom and averaged over about 0.1 eV, is highest (0.95) at −0.20 eV. It stays above half of that from −0.62 to +0.38 eV. Unaveraged, it is under 0.002, as in a gap or a very light band, from about −2.78 to −0.88 eV.", "The remaining notes are on the crystal's structure and ground state.", "The magnetic order is undecided, since the lowest states are too close to rank with confidence. DFT often gives a metal weak moments that the real one lacks, so this one's may not be real."]}, "run_times": {"this_property": ["Our DFT code, r²SCAN single point with density of states (8 atoms, 7×7×7 k-mesh, 13×13×13 k-mesh for the density of states, spin-polarised): 37 s on 16 vCPUs (AMD EPYC)."]}}